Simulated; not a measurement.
{"formula": "Cu2Mg3(PO4)3", "space_group": "C2/c", "property": "altermagnetism and spin splitting", "method": {"name": "r²SCAN+U (U = 3 eV on Cu)", "program": "dft", "known_error": "Its classing of a given order agreed with a second analysis for all 137 antiferromagnets in our tests, so it is as sure as the calculated order and structure."}, "notes": ["These values belong to the calculated collinear order, which may well not be the real one, and another order would have others.", "The remaining notes are on the crystal's structure and ground state.", "In our tests on ten oxides and oxychlorides of divalent Cu, the gap in r²SCAN with a U missed measured ones by 0.4 eV on average, and was from 1.0 too narrow to 0.4 too wide.", "r²SCAN+U can choose the wrong magnetic order, or give one to a crystal that really has none."], "caution": "The crystal's structure or ground state is in some doubt; see the notes after the results.", "values": {"is_altermagnet": false, "largest_spin_moment_within_a_sphere_μB": 0.7}, "structure": {"cell": {"a": 11.715, "b": 12.591, "c": 6.458, "beta": 114.13}, "sites": [["Cu", "4a", 0, 0, 0], ["Cu", "4e", 0, 0.4975, 0.25], ["Mg", "4e", 0, 0.7418, 0.25], ["Mg", "8f", 0.2136, 0.1579, 0.6215], ["P", "4e", 0, 0.2925, 0.25], ["P", "8f", 0.2334, 0.1149, 0.1242], ["O", "8f", 0.0376, 0.2258, 0.4652], ["O", "8f", 0.1022, 0.3745, 0.259], ["O", "8f", 0.1245, 0.3931, 0.823], ["O", "8f", 0.1631, 0.167, 0.8911], ["O", "8f", 0.1775, 0.0023, 0.115], ["O", "8f", 0.2207, 0.1815, 0.3111]], "relaxed_in": "r²SCAN+U (U = 3 eV on Cu)", "starting_structure": "a guess, made by putting other elements into another crystal's structure, and relaxing or resizing it with learned potentials"}, "ground_state": {"method": "r²SCAN+U", "program": "dft", "energy_above_hull_meV_per_atom": 0, "magnetic_order": "antiferromagnetic", "kind_of_order_is_decided_in_this_method": false}, "notes_on_the_results": {"notes": ["In the calculated order, spins are opposed in all of the Cu2–Cu2 pairs at 3.23 Å. An element's sites are numbered as they come in the structure. The real crystal's pattern can be another.", "It isn't an altermagnet, since an inversion takes one spin's atoms to the other's, which makes the two spins' bands the same at every k-point. None of the orders that were searched is one.", "The remaining notes are on the crystal's structure and ground state.", "Learned potentials relaxed some other structures of this formula and put them higher, and DFT didn't calculate them, so one may still be lower.", "The magnetic order is undecided, since the lowest states are too close to rank with confidence."]}}